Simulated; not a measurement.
{"formula": "RbLaHgS3", "space_group": "Cmcm", "property": "electric field gradients and quadrupole couplings", "method": {"name": "r²SCAN+rVV10", "program": "dft", "known_error": "These runs use's own PAW data, which differ from the ground state's."}, "notes": ["The gradients are for atoms at rest. Vzz is the tensor's principal value of largest size. A coupling is the size of eQVzz/h, for the isotope's tabulated quadrupole moment Q (Stone, IAEA, INDC(NDS)-0833, 2021). A site's number counts its element's sites in the structure's order.", "Spin–orbit coupling is left out, which can move the gradients at and beside Hg. In our tests it moved some heavy elements' by next to nothing, and Bi's in Bi₂Se₃ by over half.", "We haven't compared a gradient at Hg with measurement, so the known error doesn't cover it.", "The remaining notes are on the crystal's structure and ground state.", "The gap in r²SCAN+rVV10 is typically 20 to 30% too narrow, by our tests."], "caution": "Some of these results are doubtful; see the notes after them.", "structure": {"cell": {"a": 4.292, "b": 14.435, "c": 11.075}, "sites": [["Rb", "4c", 0, 0.2603, 0.25], ["La", "4a", 0, 0, 0], ["Hg", "4c", 0, 0.5482, 0.25], ["S", "4c", 0, 0.9367, 0.25], ["S", "8f", 0, 0.3701, 0.5532]], "relaxed_in": "r²SCAN+rVV10", "starting_structure": "a calculated one from the Alexandria database"}, "values": {"sites": {"Rb": {"Vzz_1e21_V_per_m2": 0.51, "asymmetry": 0.83, "isotope": "87Rb", "quadrupole_coupling_size_MHz": 1.64, "highest_NQR_line_MHz": 0.907}, "La": {"Vzz_1e21_V_per_m2": -4.91, "asymmetry": 0.8, "isotope": "139La", "quadrupole_coupling_size_MHz": 24.5, "highest_NQR_line_MHz": 4.89}, "Hg": {"Vzz_1e21_V_per_m2": -26.0, "asymmetry": 0.17, "Vzz_axis": "along c", "isotope": "201Hg", "quadrupole_coupling_size_MHz": 244, "highest_NQR_line_MHz": 122}, "S1": {"Vzz_1e21_V_per_m2": -7.58, "asymmetry": 0.89, "isotope": "33S", "quadrupole_coupling_size_MHz": 12.7, "highest_NQR_line_MHz": 7.15}, "S2": {"Vzz_1e21_V_per_m2": 13.2, "asymmetry": 0.01, "isotope": "33S", "quadrupole_coupling_size_MHz": 22.2, "highest_NQR_line_MHz": 11.1}}}, "ground_state": {"method": "r²SCAN+rVV10", "program": "dft", "energy_above_hull_meV_per_atom": 16, "magnetic_order": "none"}, "notes_on_the_results": {"notes": ["Where the asymmetry is near 1, Vzz's sign and axis say little."]}, "run_times": {"this_property": ["r²SCAN+rVV10 single point with electric field gradients (12 atoms, 108 k-points): 36 s on 4 vCPUs (Intel Xeon)."]}}